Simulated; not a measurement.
{"formula": "LiEu2Al(CN2)4", "space_group": "C2/c", "property": "refractive index and optical absorption", "method": {"name": "r²SCAN by independent particles, moved to HSE06's gap, without excitons, local fields, phonons or spin–orbit coupling", "program": "dft", "known_error": "We have no test on magnets, and in our tests on 54 other crystals with direct gaps over 1.2 eV, it missed the refractive index measured below the gap by 3% on average."}, "notes": ["The onsets share the error of HSE06's gap. In our tests on three rock-salt chalcogenides of divalent europium, HSE06's gap was 1 to 1.5 eV narrower than the measured one, and we have no test on its other compounds.", "The remaining notes are on the crystal's structure and ground state.", "r²SCAN can make the volume of a compound of divalent Eu 5% too small.", "r²SCAN puts europium's filled 4f states too high, so the real gap may be much wider than r²SCAN's.", "r²SCAN can choose the wrong magnetic order, or give one to a crystal that really has none."], "caution": "Some of these results are doubtful; see the notes after them.", "structure": {"cell": {"a": 7.188, "b": 19.816, "c": 7.189, "beta": 119.97}, "sites": [["Li", "4e", 0, 0.1304, 0.25], ["Eu", "4e", 0, 0.6272, 0.25], ["Eu", "4e", 0, 0.8728, 0.25], ["Al", "4e", 0, 0.3676, 0.25], ["C", "8f", 0.1261, 0.2511, 0.1239], ["C", "8f", 0.2348, 0.4787, 0.4833], ["N", "8f", 0.1208, 0.3139, 0.1285], ["N", "8f", 0.1345, 0.1904, 0.1162], ["N", "8f", 0.2211, 0.4156, 0.4704], ["N", "8f", 0.2471, 0.0389, 0.9993]], "relaxed_in": "r²SCAN", "starting_structure": "a calculated one from the Open Quantum Materials Database"}, "values": {"refractive_index_at_long_wavelengths": 1.92, "electronic_permittivity": 3.69, "refractive_index_at_589_nm": 2.06, "refractive_index_at_589_nm_by_polarisation": {"at 30° from c": 1.7, "at 60° from a": 2.0, "along b": 2.4}, "birefringence_at_long_wavelengths": 0.591, "birefringence_at_589_nm": 0.7, "abbe_number": null, "onset_of_direct_absorption_at_1_per_μm_eV": 2.34, "onset_above_band_gap_eV": 0.04, "onset_of_direct_absorption_at_10_per_μm_eV": 2.71, "direct_absorption_at_589_nm_per_μm": 0, "efficiency_of_an_ideal_solar_cell_0.5_μm_thick_by_direct_absorption_percent": 15.3}, "ground_state": {"method": "r²SCAN", "program": "dft", "energy_above_hull_meV_per_atom": 7, "magnetic_order": "ferromagnetic", "kind_of_order_is_decided_in_this_method": false}, "notes_on_the_results": {"notes": ["Every transition is moved up by 1.86 eV, which makes the least direct gap 2.31 eV, as in HSE06. That is also its band gap. The calculated cell is nearly 2 copies of a smaller one, whose bands it folds together, so the least direct gap here may be an indirect gap of that smaller cell.", "The transition across r²SCAN's least direct gap, at Γ in this cell's folded zone, is weak: its Kane energy 2|p|²/m is 0.11 eV, as a mean over polarisations. That is summed over the 6 transitions within about 0.03 eV of the lowest. No transition at that point up to 3.0 eV higher has a mean Kane energy of 1 eV.", "Some polarisation reaches 1 per μm at 2.32 eV, and at 2.57 eV all of them do, a spread of 0.24 eV. The first polarisation lies at 60° from a and the last at 30° from a, 90° apart.", "Up to 9 eV, the mean ε₂, smoothed by 0.1 eV, has peaks of 1.2 at 2.6 eV and 1.5 at 3.8 eV.", "The mean index rises by 0.0787 from 656 to 486 nm, for an Abbe number of 13.4, which doesn't count, since the crystal absorbs at or near those wavelengths.", "Sunlight (AM1.5G) offers 8.8 mA/cm² above the band gap of 2.31 eV, of which a film 500 nm thick on a mirror, with no reflection at its front, absorbs 8.3. With only the radiative loss of a perfect absorber with that gap, a film's efficiency would be 15.3%. That is as uncertain as the absorption near the edge.", "The shift exceeds the gap that it corrects, so the strength of the absorption near the edge is uncertain. Where that absorption is strong, the index is uncertain too, even at long wavelengths. In a magnet one shift for all transitions is crude, and those within an ion's own shell, which colour many such crystals, are missing. Local fields, which are strong in a molecule or a molecular ion, would lower the index most along its bonds, and can halve the birefringence. r²SCAN misplaces the f levels of Eu, so the transitions from or to them are unreliable.", "The remaining notes are on the crystal's structure and ground state.", "The magnetic order is undecided, since the lowest states are too close to rank with confidence.", "The gap depends on the order: in r²SCAN and on the same k-points, another state, with opposed spins and no net moment, has a gap that is 0.09 eV wider."]}, "run_times": {"this_property": ["HSE06 single point with band energies (32 atoms, 3×3×3 k-mesh, bands at 6 k-points, spin-polarised): 45 s on 16 vCPUs (AMD EPYC).", "r²SCAN single point with independent-particle optics (32 atoms, 96 k-points, 253 bands, k·p interpolation between the k-points, spin-polarised): 2.5 min on 16 vCPUs (Intel Xeon).", "r²SCAN single point with independent-particle optics (32 atoms, 96 k-points, 1 k-point for the optics, 85 empty bands, spin-polarised): 53 s on 16 vCPUs (AMD EPYC).", "Together these used 66 vCPU-minutes."]}}